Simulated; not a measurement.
{"formula": "Ag3Sn2GeTe6", "space_group": "C2/m", "property": "Bader charges", "method": {"name": "r²SCAN+rVV10, with Bader's analysis of the density", "program": "our DFT code", "known_error": "In our tests on over 100 crystals, our DFT code's and VASP's mean charges of an element differed by 0.01 e in the median, and by about 0.3 e at most, in perchlorates, where our DFT code's match a calculation with all the electrons."}, "notes": ["Sites are numbered by element in the order of the structure's list, and are given only where an element's atoms differ by 0.05 e or more.", "A Bader charge is not an oxidation state: in a salt it's usually smaller, and in an alloy it also counts how the atoms share the space.", "Our own script averages the atoms' charges, and gives any maximum of the density on a bond between two like atoms of a non-metal or metalloid to those atoms.", "Electrons between the atoms, as in an electride, count as an atom's unless the density has a maximum there.", "The values leave out spin–orbit coupling."], "structure": {"cell": {"a": 18.38, "b": 4.206, "c": 8.443, "beta": 103.51}, "sites": [["Ag", "2a", 0, 0, 0], ["Ag", "4i", 0.331, 0, 0.6656], ["Sn", "4i", 0.3358, 0, 0.1701], ["Ge", "2c", 0, 0, 0.5], ["Te", "4i", 0.1647, 0, 0.089], ["Te", "4i", 0.1652, 0, 0.5749], ["Te", "4i", 0.4968, 0, 0.7455]], "relaxed_in": "r²SCAN+rVV10", "starting_structure": "a calculated one from the Alexandria database"}, "values": {"mean_charges_e": {"Ag": 0.2, "Sn": 0.76, "Ge": 0.44, "Te": -0.43}, "charges_of_unlike_sites_e": {"Te1": -0.46, "Te2": -0.43, "Te3": -0.39}, "mean_basin_volumes_Å3": {"Ag": 20.2, "Sn": 22.4, "Ge": 19.7, "Te": 32.0}}, "ground_state": {"method": "r²SCAN+rVV10", "program": "our DFT code", "energy_above_hull_meV_per_atom": 8, "magnetic_order": "none"}, "run_times": {"this_property": ["Our DFT code, r²SCAN+rVV10 single point with Bader charges (12 atoms, 288 k-points): 27 s on 16 vCPUs (Intel Xeon)."]}}